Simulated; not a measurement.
{"material": "amorphous SiO₂/largely crystalline HfO₂ with an oxide layer of 75% Ra and 25% Ta", "family": "dipole layers between amorphous silica and largely crystalline hafnia", "design": {"dopant": "Ra", "codopant": "Ta", "share": 25}, "added_cations_1e14_per_cm2": {"Ra": 5.44, "Ta": 1.81}, "method": "Learned potentials made this structure. NEP89 quenched the two films, and PET-MAD relaxed them, and then, with every mass set to 25 u, melted the middle of the stack at 5000 K, held it at 3200 K for 4.5 ps, cooled it to 1400 K in 9 ps and then to 100 K, and relaxed it. r²SCAN at 500 eV (PAW, Γ point, dipole correction) then relaxed it for up to 12 steps, towards 0.12 eV/Å. Atoms tagged 0 stayed where the potentials put them, and those tagged 2 moved as one body. The undoped stacks' and crystalline oxides' values were calculated beforehand in the DFT code, with the same PAW files. A threshold shift is the vacuum step of a blank, which is the same stack with a layer of HfO₂, less this stack's.", "check_against_measurements": "This method missed its check: for six elements, differences between mean shifts were 0.32 V off, where 0.25 was allowed and predicting no change gives 0.44. That supports a large change's direction, and not its size. The other quantities are unchecked. No measured shift was compared for Ra.", "limits": "There is no silicon channel, gate metal or fixed charge, and the layer was put at the interface by hand. The potentials have no explicit long-range electrostatics. PET-MAD's energies favour large dipoles more than r²SCAN's do, so it probably exaggerates differences between layers. The slab's free faces can set its gap. The melt's height is fixed by an assumed volume for each oxide, which the added thickness mostly repeats.", "note": "This is one small glass. Its step scatters from glass to glass by 0.6 to 1.2 V, depending on the layer, so only the mean of many is a prediction. A state's shares are as the DFT code divides it among the atoms, and another division would give other shares.", "zero_of_the_shifts": "The blank only adds HfO₂ to HfO₂, which should shift nothing, yet its vacuum step lies 0.26 ± 0.05 V from that of the stack with no layer, for an unknown cause. So the zero of these shifts is unsure by about that much, and those from the blank were mostly more negative than the measured ones.", "threshold_shift_of_all_cells_V": {"mean": -0.951, "standard_error": 0.089, "cells": 128, "mean_from_the_stack_with_no_layer": -0.686}, "r2SCAN": {"vacuum_step_hafnia_less_silica_eV": -1.348, "slab_gap_eV": 3.979, "highest_filled_state_shares": {"Si": 0.03, "O": 0.95, "Hf": 0.0, "Ra": 0.02, "Ta": 0.0}, "lowest_empty_state_shares": {"Si": 0.02, "O": 0.38, "Hf": 0.06, "Ra": 0.03, "Ta": 0.51}, "threshold_shift_V": -0.346, "largest_force_left_eV_per_angstrom": 0.091, "dopants": {"Ra": {"effective_coordination_number": 6.53, "oxygen_bond_angstrom": 2.818, "share_of_its_oxygens_on_Si": 0.39, "share_of_its_oxygens_on_Hf": 0.54}, "Ta": {"effective_coordination_number": 5.1, "oxygen_bond_angstrom": 1.951, "share_of_its_oxygens_on_Si": 0.56, "share_of_its_oxygens_on_Hf": 0.11}}, "Si_O_Si_bridges": 43, "oxygens_on_one_Si": 10, "O_O_bonds": 0}, "structure_from_the_learned_potentials": {"cell_angstrom": [10.5, 10.5, 30.0], "elements": "Si O O O O O Si O O O O O Si Si O Si O O O Si O O O Si O Si Si Si O O Si Si O Si Si Si O O O Si Si O Si O O Si O O O O O Si O Si O O O O Si O Si O Si O O O O O O O O O O O O O O O Hf Hf O O O O O Hf Hf Hf Hf O O O O O O O Hf O Hf Hf O Hf O Hf Hf O O O O O Hf O O O O O O Hf O O O Hf O O Hf Hf O Hf O O Hf O Hf Hf O Hf O O O O O O Hf Hf Ra O O Ra Ra O O O Ta Ta O Ra O Ra O O Ra O O", "tags": "1101111100111111100001001000011101100010000010000010101010100010111001111112221212212121112122112122222122211121121221121211111222122122111222111111111111111111111", "positions_angstrom": [[9.277, 2.413, 11.46], [1.363, 6.206, 12.562], [5.498, 1.942, 7.807], [5.476, 8.007, 11.912], [5.416, 1.067, 11.68], [3.612, 7.394, 10.147], [2.423, 6.599, 9.425], [1.443, 2.132, 14.391], [8.62, 5.064, 6.707], [3.021, 6.167, 8.013], [2.796, 1.096, 12.282], [7.865, 1.629, 11.341], [4.797, 8.408, 10.536], [6.846, 1.033, 12.402], [3.87, 5.685, 12.266], [10.294, 6.264, 13.147], [6.808, 5.445, 11.888], [2.45, 4.68, 5.804], [6.457, 4.384, 8.036], [3.416, 8.642, 6.268], [3.221, 0.674, 7.447], [8.107, 5.78, 9.409], [1.993, 8.897, 7.064], [6.089, 3.212, 6.985], [9.568, 2.135, 15.583], [8.752, 9.887, 7.329], [2.376, 6.126, 6.499], [6.188, 8.374, 7.819], [5.011, 3.895, 5.981], [3.68, 1.717, 9.902], [2.404, 5.167, 11.886], [3.949, 0.784, 11.165], [9.232, 0.253, 6.03], [8.23, 5.438, 11.025], [10.4, 1.455, 14.375], [0.744, 7.982, 7.591], [3.233, 3.182, 7.8], [9.786, 8.64, 7.502], [1.112, 7.54, 9.14], [7.53, 5.58, 7.823], [8.826, 3.444, 6.608], [0.48, 1.343, 7.647], [0.002, 1.269, 6.088], [3.533, 9.895, 5.238], [2.107, 5.278, 10.3], [3.462, 3.5, 6.2], [7.404, 2.807, 6.137], [4.726, 8.61, 7.202], [8.807, 0.345, 8.649], [3.287, 2.171, 5.294], [5.555, 2.241, 16.085], [3.953, 1.818, 8.349], [9.876, 2.004, 12.896], [2.821, 0.724, 5.841], [2.222, 3.648, 12.387], [9.991, 2.781, 5.681], [3.985, 2.54, 14.097], [9.069, 2.975, 8.15], [5.224, 1.607, 14.643], [6.768, 6.92, 7.401], [9.789, 1.638, 8.708], [0.836, 6.633, 6.661], [2.592, 2.384, 13.299], [7.237, 9.408, 7.155], [3.844, 9.738, 10.773], [10.231, 1.898, 10.243], [8.912, 3.963, 11.257], [3.229, 7.18, 5.587], [1.272, 0.677, 5.327], [7.097, 7.228, 13.896], [6.584, 1.953, 13.739], [5.955, 8.58, 9.413], [6.346, 5.291, 20.408], [9.161, 5.385, 21.173], [9.435, 1.885, 20.974], [10.177, 5.366, 24.713], [2.12, 5.372, 24.752], [7.688, 3.624, 22.944], [2.788, 1.907, 19.148], [0.972, 0.117, 24.333], [9.114, 10.163, 18.909], [10.214, 3.616, 22.756], [2.121, 8.866, 24.752], [10.103, 4.934, 14.005], [4.922, 5.378, 24.694], [10.187, 0.012, 20.562], [3.552, 8.871, 23.218], [10.141, 3.728, 20.52], [2.736, 5.289, 19.344], [3.801, 8.96, 21.067], [4.923, 1.877, 24.696], [0.908, 5.893, 19.75], [10.214, 7.118, 22.756], [4.963, 7.123, 22.735], [0.904, 8.738, 20.596], [6.352, 1.908, 20.416], [8.805, 5.374, 23.24], [3.801, 5.317, 21.088], [8.805, 1.874, 23.24], [0.972, 7.119, 24.335], [7.69, 7.126, 22.945], [6.213, 0.126, 24.328], [4.922, 8.875, 24.692], [2.446, 9.12, 19.389], [0.974, 3.618, 24.335], [2.434, 0.118, 22.934], [4.962, 3.621, 22.739], [6.298, 8.788, 20.991], [8.933, 3.921, 18.96], [1.322, 0.547, 19.528], [6.215, 3.625, 24.327], [3.572, 7.173, 19.311], [8.937, 8.875, 21.135], [7.362, 5.376, 24.757], [3.802, 1.882, 21.023], [2.437, 3.621, 22.937], [10.177, 8.874, 24.712], [7.608, 8.81, 19.481], [2.943, 2.453, 17.239], [2.124, 1.867, 24.752], [6.356, 10.204, 18.86], [6.215, 7.126, 24.324], [6.368, 7.282, 18.803], [1.49, 3.445, 19.672], [5.176, 7.076, 20.619], [7.719, 5.551, 18.469], [3.831, 0.126, 19.011], [3.554, 1.87, 23.22], [7.365, 1.877, 24.762], [7.686, 0.127, 22.946], [5.375, 3.57, 20.739], [7.362, 8.877, 24.758], [3.553, 5.373, 23.22], [5.217, 0.112, 20.555], [2.434, 7.121, 22.933], [8.804, 8.876, 23.238], [4.186, 3.641, 19.062], [3.108, 5.297, 17.304], [8.706, 5.692, 16.796], [4.961, 0.124, 22.739], [10.182, 1.868, 24.708], [10.213, 0.114, 22.753], [10.151, 7.125, 20.656], [4.447, 3.798, 16.964], [7.684, 1.678, 17.846], [1.968, 8.663, 17.584], [7.292, 10.08, 12.916], [4.484, 7.945, 16.875], [1.948, 8.946, 13.163], [7.018, 9.206, 15.812], [4.661, 7.88, 14.24], [5.263, 5.204, 14.616], [6.338, 8.95, 14.154], [5.474, 6.292, 13.128], [9.289, 6.4, 11.834], [7.754, 4.305, 14.752], [8.944, 7.236, 19.052], [0.568, 4.302, 16.338], [6.246, 4.478, 17.538], [0.117, 10.378, 14.449], [9.835, 8.61, 16.351], [10.382, 7.589, 14.045], [4.948, 0.03, 14.482]]}, "structure_after_r2SCAN": {"cell_angstrom": [10.5, 10.5, 30.0], "elements": "Si O O O O O Si O O O O O Si Si O Si O O O Si O O O Si O Si Si Si O O Si Si O Si Si Si O O O Si Si O Si O O Si O O O O O Si O Si O O O O Si O Si O Si O O O O O O O O O O O O O O O Hf Hf O O O O O Hf Hf Hf Hf O O O O O O O Hf O Hf Hf O Hf O Hf Hf O O O O O Hf O O O O O O Hf O O O Hf O O Hf Hf O Hf O O Hf O Hf Hf O Hf O O O O O O Hf Hf Ra O O Ra Ra O O O Ta Ta O Ra O Ra O O Ra O O", "tags": "1101111100111111100001001000011101100010000010000010101010100010111001111112221212212121112122112122222122211121121221121211111222122122111222111111111111111111111", "positions_angstrom": [[9.436, 2.486, 11.42], [1.579, 6.368, 12.474], [5.498, 1.942, 7.807], [5.643, 7.872, 11.846], [5.518, 1.292, 11.522], [3.63, 7.466, 10.123], [2.453, 6.629, 9.427], [1.627, 2.304, 14.394], [8.62, 5.064, 6.707], [3.021, 6.167, 8.013], [2.918, 1.148, 12.319], [8.011, 1.743, 11.253], [4.87, 8.388, 10.566], [6.946, 1.118, 12.244], [4.061, 5.664, 12.256], [10.489, 6.417, 13.04], [6.98, 5.391, 11.942], [2.45, 4.68, 5.804], [6.457, 4.384, 8.036], [3.416, 8.642, 6.268], [3.221, 0.674, 7.447], [8.121, 5.797, 9.396], [1.993, 8.897, 7.064], [6.089, 3.212, 6.985], [9.772, 2.345, 15.535], [8.752, 9.887, 7.329], [2.376, 6.126, 6.499], [6.188, 8.374, 7.819], [5.011, 3.895, 5.981], [3.625, 1.638, 9.877], [2.56, 5.24, 11.867], [4.043, 0.826, 11.184], [9.232, 0.253, 6.03], [8.365, 5.476, 11.011], [10.594, 1.623, 14.35], [0.744, 7.982, 7.591], [3.233, 3.182, 7.8], [9.786, 8.64, 7.502], [1.118, 7.532, 9.132], [7.53, 5.58, 7.823], [8.826, 3.444, 6.608], [0.48, 1.343, 7.647], [0.002, 1.269, 6.088], [3.533, 9.895, 5.238], [2.23, 5.283, 10.284], [3.462, 3.5, 6.2], [7.404, 2.807, 6.137], [4.726, 8.61, 7.202], [8.807, 0.345, 8.649], [3.287, 2.171, 5.294], [5.827, 2.308, 15.985], [3.953, 1.818, 8.349], [10.014, 2.147, 12.876], [2.821, 0.724, 5.841], [2.385, 3.723, 12.371], [9.991, 2.781, 5.681], [4.201, 2.595, 14.035], [9.069, 2.975, 8.15], [5.437, 1.641, 14.575], [6.768, 6.92, 7.401], [9.789, 1.638, 8.708], [0.836, 6.633, 6.661], [2.774, 2.474, 13.293], [7.237, 9.408, 7.155], [4.016, 9.74, 10.971], [10.347, 1.9, 10.201], [9.122, 4.036, 11.176], [3.229, 7.18, 5.587], [1.272, 0.677, 5.327], [7.255, 7.228, 13.829], [6.768, 1.97, 13.63], [5.974, 8.624, 9.4], [6.705, 5.456, 20.258], [9.53, 5.568, 21.006], [9.828, 2.093, 20.787], [10.58, 5.556, 24.535], [2.523, 5.562, 24.574], [8.091, 3.813, 22.766], [3.168, 2.121, 18.889], [1.375, 0.306, 24.155], [9.458, 10.346, 18.749], [10.617, 3.805, 22.577], [2.524, 9.055, 24.574], [10.368, 5.111, 13.943], [5.324, 5.568, 24.516], [10.555, 0.214, 20.354], [3.955, 9.06, 23.04], [10.523, 3.94, 20.308], [3.117, 5.469, 19.147], [4.162, 9.182, 20.903], [5.326, 2.067, 24.518], [1.277, 6.037, 19.622], [10.617, 7.307, 22.578], [5.366, 7.312, 22.557], [1.255, 8.929, 20.415], [6.704, 2.085, 20.249], [9.208, 5.563, 23.062], [4.175, 5.488, 20.919], [9.207, 2.063, 23.062], [1.375, 7.308, 24.156], [8.093, 7.315, 22.766], [6.616, 0.316, 24.149], [5.324, 9.065, 24.514], [2.792, 9.344, 19.216], [1.376, 3.807, 24.156], [2.837, 0.308, 22.756], [5.365, 3.811, 22.561], [6.665, 8.962, 20.847], [9.376, 4.14, 18.715], [1.697, 0.748, 19.348], [6.617, 3.814, 24.149], [3.941, 7.362, 19.185], [9.306, 9.067, 20.974], [7.764, 5.565, 24.579], [4.162, 2.075, 20.841], [2.839, 3.811, 22.759], [10.58, 9.064, 24.534], [7.968, 8.988, 19.337], [3.258, 2.729, 17.009], [2.526, 2.057, 24.574], [6.693, 10.345, 18.698], [6.617, 7.315, 24.146], [6.733, 7.446, 18.652], [1.848, 3.62, 19.438], [5.554, 7.236, 20.438], [8.07, 5.72, 18.27], [4.192, 0.324, 18.802], [3.956, 2.06, 23.042], [7.767, 2.067, 24.584], [8.089, 0.317, 22.768], [5.703, 3.739, 20.536], [7.764, 9.066, 24.58], [3.955, 5.562, 23.042], [5.568, 0.301, 20.363], [2.836, 7.31, 22.755], [9.207, 9.066, 23.06], [4.535, 3.83, 18.86], [3.459, 5.528, 17.144], [8.958, 5.984, 16.604], [5.364, 0.313, 22.561], [10.584, 2.057, 24.53], [10.615, 0.304, 22.575], [10.525, 7.306, 20.471], [4.82, 4.071, 16.635], [8.001, 1.875, 17.686], [2.294, 8.82, 17.448], [7.312, 10.096, 12.611], [4.842, 8.194, 16.802], [2.241, 9.061, 13.376], [7.3, 9.34, 15.548], [4.845, 7.866, 14.171], [5.366, 5.164, 14.735], [6.528, 8.981, 13.964], [5.626, 6.261, 13.179], [9.437, 6.471, 11.743], [8.057, 4.321, 14.625], [9.303, 7.407, 18.902], [0.863, 4.434, 16.352], [6.62, 4.587, 17.378], [0.299, 10.56, 14.436], [9.988, 8.662, 16.209], [10.527, 7.79, 13.845], [5.116, 0.064, 14.384]]}, "run_times": ["melt and quench of 2 cells with the learned potential PET-MAD, 64 runs (163 atoms): 2,093 to 5,482 s each on 4 vCPUs (AMD EPYC, Intel Xeon).", "r²SCAN relaxation, 128 runs (163 atoms): 359 to 2,235 s each on 16 vCPUs (AMD EPYC, Intel Xeon).", "HSE06 single point, 4 runs (163 atoms): 521 to 1,198 s each on 16 vCPUs (AMD EPYC, Intel Xeon)."]}